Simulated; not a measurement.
{"material": "amorphous InGaZnO₄", "defect": "electrons trapped by the film itself, singly and as a closed-shell pair", "method": "These results are calculated by density functional theory, in the hybrid HSE06 unless a key names another functional. The film is modelled by 6 periodic cells, with no surface, which were chosen from 8 for a low energy and a wide gap. First the learned potential PET-MAD-S 1.6 quenched them from the melt at about 60 K/ps, with springs to keep hot anions from pairing. r²SCAN then aged each by keeping whichever of over 100 local disturbances lowered it, and r²SCAN+rVV10 relaxed it to zero stress. Plain r²SCAN then relaxed its atoms once more. Each site is one cell, with the deepest trap that was found in it at each charge. A pair can lie elsewhere than a single carrier, or switch several bonds, so U needn't be one trap's. Our plane-wave PAW DFT code relaxed each charge at fixed volume and spin, first in r²SCAN (500 eV) from distorted starts and from the neighbouring charges' structures, and then in HSE06 (450 eV) from the best of those, at the k-point (¼, ¼, ¼), with Γ too for the band edges. Spin–orbit coupling and zero-point motion are left out. Charged cells have Kumagai and Oba's correction, and vertical levels that of Gake et al., both in our own code, with the film's dielectric constants from perturbation theory in r²SCAN, at Γ in one to three of its cells.", "known_error": "In our tests, mostly on vacancies, H and main-group guests in oxides and nitrides, a site's thermodynamic level in HSE06 moved by 0.05 eV in VASP at the same structures (root mean square), by 0.2 in a cell four times as large, and by 0.2 with 60% more starts, which moved a mean of six sites by 0.1. Most hardly moved, and a few by 1 eV or more. Those starts moved HSE06's vertical levels by 0.4 eV, and formation energies in both HSE06 and r²SCAN by 0.2, apart from two sites in Si₃N₄. Where we compared them, HSE06's gaps of such cells lay from about 1.5 eV under measured ones (SiO₂ and AlN) to about 1 over (Nb₂O₅), so whether a level near an edge is in a real film's gap isn't settled.", "check_against_measurements": "In HSE06, eleven vertical levels in amorphous oxides were 0.9 eV from measured absorption, photoemission and detrapping energies (root mean square), which misses our bar of 0.6, though an absorption also has the attraction that these leave out. The error in a change was 1.2 eV, against 2.1 for predicting none. HSE06's thermodynamic levels in two silicate glasses failed against redox potentials in melts: under 80% of pairs were in order, and changes were worse than predicting none. A melt compensates each charge and these cells don't, and the errors follow the defect's charge, by about 1 eV for each unit.", "definitions": "A level is the Fermi level at which two relaxed charges are equal in energy, whatever barrier lies between them. A vertical level keeps the atoms of its first charge, and has no attraction between electron and hole. Each method's edges are its own highest filled and lowest empty levels of the same cell with nothing added. They can be tail states, and they and the film's own traps can lie on the miscoordinated atoms that a fast quench leaves. U is the level at which a charge gains an electron less that at which it loses one. A carrier counts as spread if under about half of it lies in a sphere of 15 atoms' volume. So small a cell can't hold a shallow, hydrogen-like state. A state with no unpaired electron is spin-restricted. Each method has its own state of each charge, which is the lowest that it found, except that one with a spread carrier has to be 0.7 eV lower to count. Charges that weren't tried can be lower, as the film itself can trap further carriers. A bond is any contact within 0.45 Å of the covalent radii's sum that no third atom bridges at over 80°. An atom's spin or share is that in its Voronoi cell.", "charges_tried": ["0", "−1", "−2"], "site": "3 of 6", "the_host_cells_atoms_by_number_of_bonds_in_r2scan": {"Ga": {"4": 9, "5": 6}, "In": {"5": 5, "6": 10}, "O": {"3": 24, "4": 36}, "Zn": {"4": 10, "5": 5}}, "structure_before_relaxing_made_from_the_r2scan_host": {"lattice_angstrom": [[11.193, -0.262, -0.136], [-0.263, 10.803, -0.078], [-0.131, -0.079, 10.673]], "positions_angstrom": {"Ga1": [0.13, 7.38, 0.63], "Ga2": [2.57, 9.74, 6.59], "Ga3": [3.86, 1.04, 4.49], "Ga4": [5.54, 6.13, 0.78], "Ga5": [6.96, 1.76, 7.5], "Ga6": [9.32, 9.32, 11.38], "Ga7": [7.17, 3.53, 2.09], "Ga8": [4.3, 9.15, 3.38], "Ga9": [9.48, 0.46, 6.67], "Ga10": [1.56, 3.1, 3.45], "Ga11": [9.74, 8.74, 3.86], "Ga12": [3.21, 8.13, 0.65], "Ga13": [6.94, 7.1, 3.56], "Ga14": [5.36, 2.3, 10.32], "Ga15": [8.97, 8.47, 6.85], "In16": [2.09, 1.77, 6.79], "In17": [7.76, 2.2, 4.61], "In18": [4.68, 3.79, 7.03], "In19": [1.55, 6.71, 3.29], "In20": [4.29, 6.9, 5.77], "In21": [10.52, 3.91, 1.05], "In22": [4.56, 4.21, 3.6], "In23": [0.8, 10.43, 9.0], "In24": [10.08, 5.67, 8.34], "In25": [3.47, 1.12, 1.37], "In26": [7.38, 5.16, 6.05], "In27": [1.71, 4.87, 6.41], "In28": [4.36, 10.01, 8.98], "In29": [6.05, 9.75, 5.97], "In30": [10.47, 2.58, 8.89], "O31": [6.67, 5.79, 10.16], "O32": [5.87, 8.57, 9.52], "O33": [6.16, 5.68, 4.44], "O34": [0.9, 1.2, 2.87], "O35": [2.98, 0.22, 8.07], "O36": [9.38, 7.53, 10.98], "O37": [10.04, 7.03, 6.79], "O38": [8.85, 4.21, 4.88], "O39": [2.71, 8.86, 9.72], "O40": [5.22, -0.16, 4.45], "O41": [5.42, 5.82, 7.2], "O42": [2.51, 4.77, 2.8], "O43": [8.6, 4.72, 1.95], "O44": [3.66, 4.84, 5.39], "O45": [9.15, 9.92, 8.02], "O46": [8.77, 7.16, 3.83], "O47": [5.62, 4.69, 1.85], "O48": [3.22, 7.77, 4.12], "O49": [0.42, 6.83, 9.6], "O50": [-0.2, 3.56, 3.12], "O51": [3.35, 2.34, 3.22], "O52": [8.77, 1.85, 7.92], "O53": [-0.13, 6.12, 1.99], "O54": [9.45, 4.27, 9.84], "O55": [0.45, 5.91, 4.91], "O56": [8.03, 5.49, 7.95], "O57": [7.86, 10.2, 0.2], "O58": [9.86, 1.55, 5.19], "O59": [4.2, 8.91, 6.79], "O60": [9.37, 9.59, 5.44], "O61": [5.9, 2.95, 8.68], "O62": [3.92, 3.08, 0.32], "O63": [7.15, 2.77, 0.35], "O64": [11.04, 4.04, 7.35], "O65": [5.83, 8.32, 4.36], "O66": [7.58, 0.6, 5.98], "O67": [0.3, 1.29, 7.91], "O68": [6.65, 3.17, 6.26], "O69": [9.58, 9.92, 2.47], "O70": [3.78, 6.37, 0.36], "O71": [10.19, 1.86, 0.18], "O72": [6.25, 0.13, 8.1], "O73": [2.97, 10.47, 2.74], "O74": [1.63, 8.0, 1.54], "O75": [8.46, 1.89, 2.61], "O76": [1.28, 3.08, 5.32], "O77": [-0.26, 9.97, 10.75], "O78": [1.03, 9.05, 7.35], "O79": [1.89, 1.07, 10.51], "O80": [2.33, 6.77, 6.89], "O81": [4.07, 2.02, 6.03], "O82": [2.71, 3.54, 7.93], "O83": [0.37, 8.59, 4.12], "O84": [4.63, 8.82, 1.57], "O85": [7.16, 8.22, 7.02], "O86": [6.14, 2.79, 3.45], "O87": [6.78, 7.31, 1.72], "O88": [5.08, 0.62, 0.07], "O89": [1.14, 3.99, 0.0], "O90": [2.34, 0.1, 5.33], "Zn91": [9.83, 5.36, 3.58], "Zn92": [2.28, 2.82, 9.67], "Zn93": [7.39, 9.79, 8.87], "Zn94": [10.49, 3.36, 5.53], "Zn95": [0.44, 1.03, 1.0], "Zn96": [2.74, 4.76, 0.84], "Zn97": [8.29, 6.26, 0.84], "Zn98": [6.44, 6.92, 8.48], "Zn99": [6.34, 9.05, 0.74], "Zn100": [7.48, 4.16, 9.4], "Zn101": [1.2, 10.24, 3.52], "Zn102": [8.39, 1.27, 0.77], "Zn103": [10.22, 1.29, 3.25], "Zn104": [0.48, 7.66, 5.94], "Zn105": [1.86, 7.53, 8.55]}}, "gap_in_hse06_ev": 2.7, "gap_in_r2scan_ev": 1.5, "levels": [{"charges": "0/−1", "above_valence_edge_in_hse06_ev": null, "below_conduction_edge_in_hse06_ev": null, "notes_on_hse06": ["Here there is no value, as a carrier is spread over the cell at charge −1."]}, {"charges": "−1/−2", "above_valence_edge_in_hse06_ev": null, "below_conduction_edge_in_hse06_ev": null, "notes_on_hse06": ["Here there is no value, as a carrier is spread over the cell at charge −1 and −2."]}, {"charges": "0/−2", "above_valence_edge_in_hse06_ev": null, "below_conduction_edge_in_hse06_ev": null, "notes_on_hse06": ["Here there is no value, as a carrier is spread over the cell at charge −2."]}], "states_in_hse06": [{"charge": "0", "unpaired_electrons": 0, "lowest_of_the_charges_tried_at_fermi_levels": "throughout the gap", "unpaired_electrons_tried_in_either_method": [0], "starts": {"HSE06": 1, "r²SCAN": 2}, "largest_force_ev_per_angstrom": 0.034, "relaxed_positions_of_atoms_that_moved_over_0.15_angstrom": {"Ga9": [9.35, 0.41, 6.59], "O67": [0.44, 1.37, 8.05]}}, {"charge": "−1", "unpaired_electrons": 1, "carriers": "some spread over the cell", "atoms_with_most_spin": [{"atom": "In30", "spin": 0.03, "bonds": "O at 2.07, O at 2.15, O at 2.16, O at 2.19, O at 2.21 Å"}], "unpaired_electrons_tried_in_either_method": [1], "starts": {"HSE06": 6, "r²SCAN": 12}, "largest_force_ev_per_angstrom": 0.011, "relaxed_positions_of_atoms_that_moved_over_0.15_angstrom": {"O65": [5.94, 8.46, 4.23]}}, {"charge": "−2", "unpaired_electrons": 0, "carriers": "some spread over the cell", "unpaired_electrons_tried_in_either_method": [0], "starts": {"HSE06": 1, "r²SCAN": 27}, "largest_force_ev_per_angstrom": 0.028, "relaxed_positions_of_atoms_that_moved_over_0.15_angstrom": {"O33": [6.1, 5.82, 4.49], "O65": [6.01, 8.54, 4.16]}}]}